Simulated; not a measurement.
{"formula": "LaRhHg", "space_group": "Cmcm", "property": "optical response and colour of a metal", "method": {"name": "r²SCAN", "program": "dft", "known_error": "In our tests on 21 metals, its reflectance near 633 nm missed the measured one by 4 percentage points in the median, but by 19 to 28 in copper, TiN and AuAl₂, and in an earlier test by 38 in VN."}, "notes": ["The spectrum is that of independent particles, without local fields or spin–orbit coupling. The free electrons' damping isn't calculated, but taken as 0.1 eV. The transitions between bands are smeared by 0.1 eV, and their lifetimes, which would smooth peaks and dips, are left out.", "A reflectance is a flat surface's at normal incidence, and the colour is that of its mirror reflection in daylight. They and ε are means over polarisations. The film is free-standing and has that mean ε, and the sunlight is AM1.5G. The sphere is far smaller than the wavelength, and a value for a range is a mean over photon energy. The dip is the lowest clear local minimum from 390 to 750 nm, and its place is only rough.", "r²SCAN misplaces the f levels of La, so the transitions from or to them are unreliable.", "The lowest plasmon is taken as the first energy at which ε₁ rises through zero with an ε₂ under 2, or under 5 if that zero is sharp. The strongest peak of energy loss can lie far higher. Over 8 eV ε₁ often grazes zero, so the plasmon can be many eV wide, and another zero could have counted. Its energy hasn't been tested against measurement."], "caution": "The crystal's structure or ground state is in some doubt; see the notes after the results.", "structure": {"cell": {"a": 3.958, "b": 17.793, "c": 4.012}, "sites": [["La", "4c", 0, 0.0964, 0.25], ["Rh", "4c", 0, 0.4457, 0.25], ["Hg", "4c", 0, 0.29, 0.25]], "relaxed_in": "r²SCAN", "starting_structure": "a calculated one from the Alexandria database"}, "values": {"unscreened_plasma_energy_of_free_electrons_eV": 3.51, "least_unscreened_plasma_energy_over_polarisations_eV": 3.14, "polarisation_of_plasmon_and_onset": "along c", "lowest_plasmon_eV": 11.16, "interband_onset_eV": null, "reflectance_percent": {"450 nm": 48, "550 nm": 52, "633 nm": 56, "650 nm": 56}, "permittivity_at_633_nm": {"ε1": -1.6, "ε2": 22}, "dip_in_reflectance": {"wavelength_nm": 430, "reflectance_percent": 48}, "interband_ε2": {"0.5 eV": 50, "0.75 eV": 55, "1 eV": 41, "1.25 eV": 32, "1.5 eV": 21, "2 eV": 21, "3 eV": 16, "5 eV": 7.3}, "plasmonic_quality_−ε1/ε2_at_633_nm": 0.07, "colour_CIELAB": {"L*": 78, "a*": 2, "b*": 5, "C*": 5}, "sunlight_absorbed_by_an_opaque_piece_percent": 42, "daylight_through_a_10_nm_film_percent": 26, "width_of_hyperbolic_range_eV": 0.0, "absorption_of_a_small_sphere_in_water_um2_per_um3": {"400 to 700 nm": 15, "700 to 1350 nm": 5.4}, "mean_interband_ε2_from_800_to_2500_nm": 40}, "ground_state": {"method": "r²SCAN", "program": "dft", "energy_above_hull_meV_per_atom": 0, "magnetic_order": "none"}, "notes_on_the_results": {"notes": ["The free electrons' plasma energy is 3.51 eV (3.4 along a, 3.1 along b and 3.9 along c). The plasmon is given for light polarised along c, where the crystal conducts best. That polarisation's ε₁ first rises through zero at 1.68 eV, but with an ε₂ of 21 that is too damped to count as a plasmon. The lowest zero that is sharp, or has little loss, is the plasmon at 11.16 eV.", "For light polarised along c, the ε₂ of the transitions between bands is already over 1 at 0.3 eV, the lowest energy that is looked at, so no onset is given. A clear window, in which it stays under 1 just above the plasmon, is looked for only where the plasmon lies under 5 eV.", "At 633 nm, by axis, ε is −4.1 + 23i along a, 2.9 + 19i along b and −3.7 + 24i along c. Depending on the polarisation, it reflects 59% along a, 51% along b and 59% along c, a contrast of 9 points by the unrounded values.", "The absorption of a small sphere of it in water has no strong, clear peak between 0.5 and 5 eV, but rises to 76 μm² per μm³ by 5 eV. The sphere's plasmon needs ε₁ near −3.5 and a small ε₂.", "From 1.78 eV to 3.14 eV, ε₁ is negative for one polarisation and positive for another, and that is the widest of several such stretches. But to count as hyperbolic it has to be larger in size than ε₂ in both, and no such range is 0.05 eV wide. Within that stretch it comes nearest at 1.95 eV, where ε is −3.9 + 23i along a, 3.1 + 19i along b and −3.4 + 24i along c.", "The remaining notes are on the crystal's structure and ground state.", "Learned potentials relaxed some other structures of this formula and put them higher, and DFT didn't calculate them, so one may still be lower."]}, "run_times": {"this_property": ["r²SCAN single point with independent-particle optics (6 atoms, 432 k-points, 124 bands, k·p interpolation between the k-points): 2.4 min on 4 vCPUs (Intel Xeon)."]}}